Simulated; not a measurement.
{"formula": "Ca3Cu4Ga2", "space_group": "C2/m", "property": "optical response and colour of a metal", "method": {"name": "r²SCAN", "program": "dft", "known_error": "In our tests on 21 metals, its reflectance near 633 nm missed the measured one by 4 percentage points in the median, but by 19 to 28 in copper, TiN and AuAl₂, and in an earlier test by 38 in VN."}, "notes": ["The spectrum is that of independent particles, without local fields or spin–orbit coupling. The free electrons' damping isn't calculated, but taken as 0.1 eV. The transitions between bands are smeared by 0.1 eV, and their lifetimes, which would smooth peaks and dips, are left out.", "A reflectance is a flat surface's at normal incidence, and the colour is that of its mirror reflection in daylight. They and ε are means over polarisations. The film is free-standing and has that mean ε, and the sunlight is AM1.5G. The sphere is far smaller than the wavelength, and a value for a range is a mean over photon energy. The dip is the lowest clear local minimum from 390 to 750 nm, and its place is only rough.", "r²SCAN puts the filled d bands of Cu too high, so any transitions from them begin too low, in a true metal by some tenths of an eV.", "The lowest plasmon is taken as the first energy at which ε₁ rises through zero with an ε₂ under 2, or under 5 if that zero is sharp. The strongest peak of energy loss can lie far higher. Over 8 eV ε₁ often grazes zero, so the plasmon can be many eV wide, and another zero could have counted. Its energy hasn't been tested against measurement."], "caution": "The crystal's structure or ground state is in some doubt; see the notes after the results.", "values": {"unscreened_plasma_energy_of_free_electrons_eV": 3.87, "least_unscreened_plasma_energy_over_polarisations_eV": 3.08, "polarisation_of_plasmon_and_onset": "in the direction in which the crystal conducts best", "lowest_plasmon_eV": 11.81, "interband_onset_eV": null, "reflectance_percent": {"450 nm": 61, "550 nm": 68, "633 nm": 63, "650 nm": 63}, "permittivity_at_633_nm": {"ε1": -8.9, "ε2": 17}, "dip_in_reflectance": {"wavelength_nm": 670, "reflectance_percent": 62}, "interband_ε2": {"0.5 eV": 90, "0.75 eV": 56, "1 eV": 43, "1.25 eV": 24, "1.5 eV": 19, "2 eV": 17, "3 eV": 6.0, "5 eV": 4.3}, "plasmonic_quality_−ε1/ε2_at_633_nm": 0.52, "colour_CIELAB": {"L*": 85, "a*": -5, "b*": 5, "C*": 7}, "sunlight_absorbed_by_an_opaque_piece_percent": 32, "daylight_through_a_10_nm_film_percent": 30, "width_of_hyperbolic_range_eV": 0.0, "absorption_of_a_small_sphere_in_water_um2_per_um3": {"400 to 700 nm": 27, "700 to 1350 nm": 5.1}, "mean_interband_ε2_from_800_to_2500_nm": 43}, "structure": {"cell": {"a": 10.494, "b": 4.329, "c": 8.3, "beta": 109.94}, "sites": [["Ca", "2a", 0, 0, 0], ["Ca", "4i", 0.3663, 0, 0.3054], ["Cu", "4i", 0.0994, 0, 0.4288], ["Cu", "4i", 0.2708, 0, 0.9319], ["Ga", "4i", 0.3358, 0, 0.6687]], "relaxed_in": "r²SCAN", "starting_structure": "a calculated one from the Alexandria database"}, "ground_state": {"method": "r²SCAN", "program": "dft", "energy_above_hull_meV_per_atom": 63, "magnetic_order": "none"}, "notes_on_the_results": {"notes": ["The free electrons' plasma energy is 3.87 eV (4.5 along b, 3.9 along c and 3.1 perpendicular to the bc plane). The plasmon is given for light polarised in the direction in which the crystal conducts best. With the transitions between bands, the lowest plasmon lies at 11.81 eV, where that polarisation's ε₁ rises through zero and ε₂, with the free electrons' part, is 0.64.", "For light polarised in the direction in which the crystal conducts best, the ε₂ of the transitions between bands is already over 1 at 0.3 eV, the lowest energy that is looked at, so no onset is given. A clear window, in which it stays under 1 just above the plasmon, is looked for only where the plasmon lies under 5 eV.", "At 633 nm, depending on the polarisation, the reflectance runs from 57 to 67%, a contrast of 10 points.", "The absorption of a small sphere of it in water has no strong, clear peak between 0.5 and 5 eV, but rises to 95 μm² per μm³ by 5 eV. The sphere's plasmon needs ε₁ near −3.5 and a small ε₂.", "The remaining notes are on the crystal's structure and ground state.", "The crystal lies 63 meV per atom above another structure of this formula, one from OQMD in space group C2/m too but with its atoms arranged differently."]}, "run_times": {"this_property": ["r²SCAN single point with independent-particle optics (9 atoms, 384 k-points, 192-point k-mesh for the optics, 135 bands, k·p interpolation between the k-points): 43 s on 16 vCPUs (AMD EPYC)."]}}